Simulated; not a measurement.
{"formula": "TlRa2Cu2CmO7", "space_group": "Pmm2", "property": "magnetic ground state among collinear orders", "method": {"name": "r²SCAN", "program": "dft", "known_error": "On compounds of Ce, Yb and the actinides in our tests, it told rightly whether a magnet has a net moment or is an antiferromagnet in 29 of 41, and gave moments to 30 of 43 that have no magnetic order."}, "notes": ["The moments are spins alone, and a site's is that within a sphere whose radius is about 0.4 of its atom's shortest bond.", "The values with spin–orbit coupling rest on a further run, with no atom moved and the spins started along c. All the others leave it out.", "Nearly all the compounds of Cm and Ra from which the hull is built are copies of like elements' compounds, so a missing competing phase is likelier than usual.", "r²SCAN binds monovalent Cu in oxides too weakly against divalent Cu and the metal, by about 0.1 eV for each Cu atom in our test against measurement. So it makes Cu₂O unstable against CuO and Cu, though the real one is stable."], "caution": "Some of these results are doubtful; see the notes after them.", "structure": {"cell": {"a": 3.901, "b": 13.059, "c": 3.93}, "sites": [["Tl", "1a", 0, 0, 0], ["Ra", "2h", 0.5, 0.2053, 0.4353], ["Cu", "2g", 0, 0.3751, 0.9358], ["Cm", "1d", 0.5, 0.5, 0.4362], ["O", "1c", 0.5, 0, 0.3196], ["O", "2g", 0, 0.1596, 0.9198], ["O", "2g", 0, 0.385, 0.4358], ["O", "2h", 0.5, 0.3856, 0.9368]], "relaxed_in": "r²SCAN", "starting_structure": "a guess, made by putting other elements into another crystal's structure, with its cell estimated from like compounds, by learned potentials and a fit to DFT's volumes"}, "values": {"magnetic_order": "antiferromagnetic", "kind_of_order_is_decided_in_this_method": true, "net_moment_μB_per_formula_unit": 0.0, "site_moments_μB": {"Cu": [0.48, -0.48], "Cm": [6.48, -6.48]}, "with_spin_orbit": {"sizes_of_spin_moments_μB": {"Cu": 0.46, "Cm": 6.26}}, "without_it_on_the_same_k_points": {"sizes_of_spin_moments_μB": {"Cu": 0.48, "Cm": 6.47}}, "list_of_orders": [{"order": "the ground state's order (spins opposed in half of the Cm–Cu pairs at 3.21 Å, all of the Cu–Cu pairs at 3.24 Å, all at 3.90 Å, all at 3.93 Å, all of the Cm–Cm pairs at 3.93 Å and all of the Cu–Cu pairs at 9.83 Å)", "energy_meV_per_magnetic_atom": -104}, {"order": "spins opposed in half of the Cm–Cu pairs at 3.21 Å, all of the Cu–Cu pairs at 3.24 Å, all at 3.90 Å, all at 3.93 Å, all of the Cm–Cm pairs at 3.93 Å and none of the Cu–Cu pairs at 9.83 Å", "energy_meV_per_magnetic_atom": -104}, {"order": "spins opposed in half of the Cm–Cu pairs at 3.21 Å, none of the Cu–Cu pairs at 3.24 Å, all at 3.90 Å, all at 3.93 Å, all of the Cm–Cm pairs at 3.93 Å and none of the Cu–Cu pairs at 9.83 Å", "energy_meV_per_magnetic_atom": -101}, {"order": "parallel spins (0.1 μB on Cu)", "energy_meV_per_magnetic_atom": 0}]}, "ground_state": {"method": "r²SCAN", "program": "dft", "energy_above_hull_meV_per_atom": 9}, "notes_on_the_results": {"notes": ["By their coarse meshes of k-points, the list's energies can be several meV off.", "Spins are opposed in all of the Cm–Cm pairs at 3.90 Å and in all at 3.93 Å. The spins form alternating (101) layers, 2.8 Å apart. The pairs that O bridges at over 140° are Cu–O–Cu at 3.90 Å (172°) and 3.93 Å (172°), all opposed.", "This is the lowest state found from 17 collinear starts. The list's distances and energies, per Cm, are from rougher runs with fewer k-points, on the structure relaxed from parallel spins. With the two compared states relaxed and with the full k-points, this state lies 101 meV per Cm below parallel spins. The list leaves out further states, from −101 up.", "Without a U, the gap in r²SCAN of a compound with moments on an open d shell can be several times too narrow."]}}